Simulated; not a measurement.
{"formula": "LaFe5P3", "space_group": "Cmcm", "property": "Bader charges", "method": {"name": "r²SCAN, with Bader's analysis of the density", "program": "our DFT code", "known_error": "In our tests on over 100 crystals, our DFT code's and VASP's mean charges of an element differed by 0.01 e in the median, and by about 0.3 e at most, in perchlorates, where our DFT code's match a calculation with all the electrons."}, "notes": ["A Bader charge is not an oxidation state: in a salt it's usually smaller, and in an alloy it also counts how the atoms share the space.", "Our own script averages the atoms' charges, and gives any maximum of the density on a bond between two like atoms of a non-metal or metalloid to those atoms.", "Electrons between the atoms, as in an electride, count as an atom's unless the density has a maximum there.", "The remaining notes are on the crystal's structure and ground state.", "r²SCAN puts the magnetic metals Cr, Fe and Co too low in energy beside many of their compounds, so one that has been made can seem unstable, most of all where that element is among its competing phases.", "r²SCAN can give a metal moments that are too large, or that the real one lacks, and can choose the wrong order."], "caution": "The crystal's structure or ground state is in some doubt; see the notes after the results.", "values": {"mean_charges_e": {"La": 1.55, "Fe": 0.38, "P": -1.15}, "mean_basin_volumes_Å3": {"La": 20.5, "Fe": 11.3, "P": 17.5}}, "structure": {"cell": {"a": 3.723, "b": 11.959, "c": 11.649}, "sites": [["La", "4c", 0, 0.1542, 0.25], ["Fe", "4a", 0, 0, 0], ["Fe", "8f", 0, 0.191, 0.556], ["Fe", "8f", 0, 0.4365, 0.1445], ["P", "4c", 0, 0.8728, 0.25], ["P", "8f", 0, 0.3831, 0.5519]], "relaxed_in": "r²SCAN", "starting_structure": "a calculated one from the Open Quantum Materials Database"}, "ground_state": {"method": "r²SCAN", "program": "our DFT code", "energy_above_hull_meV_per_atom": 25, "magnetic_order": "ferromagnetic"}, "notes_on_the_results": {"notes": ["The remaining notes are on the crystal's structure and ground state.", "Learned potentials relaxed some other structures of this formula and put them higher, and DFT didn't calculate them, so one may still be lower."]}, "run_times": {"this_property": ["Our DFT code, r²SCAN single point with Bader charges (18 atoms, 324 k-points, spin-polarised): 81 s on 16 vCPUs (AMD EPYC)."]}}